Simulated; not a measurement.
{"formula": "BaNiSn2", "space_group": "Cmmm", "property": "relaxed structure and formation energy", "method": {"name": "r²SCAN", "program": "dft", "known_error": "On alloys and other crystals with few anions or none in our tests, it missed measured formation enthalpies by 0.05 eV per atom and volumes by 1.5% on average. Its competing phases and elements may have used any of our builds. Put on one zero, their energies agreed within 0.13 meV per atom in nine of ten, but about one magnetic run in fifty ended in another state."}, "notes": ["A learned potential took the relaxation's first steps, and DFT finished it. No distortion of lower symmetry was looked for, except any that an order of spins or orbitals brings, so the crystal may be unstable against one.", "The values with spin–orbit coupling rest on a further run, with no atom moved. All the others leave it out.", "The hull is built from a list of measured and predicted phases of these elements, in the same method. Most of those were relaxed by a learned potential and then loosely by DFT, which in a few left the potential's cell as it was.", "In our tests the cohesive energies of 22 transition metals missed by 0.4 eV per atom on average, and a compound carries its elements' errors in proportion.", "The states at the Fermi level are averaged over about 0.1 eV.", "A label such as Sn1 counts that element's sites, in the structure's order.", "The formation energy is relative to bcc Ba, ferromagnetic fcc Ni and grey Sn.", "r²SCAN puts grey tin, the reference for Sn, about 0.1 eV per atom too far below white tin, the metal (against the real difference in Mehl et al., arXiv:2010.07168). So a metal's formation energy can be about 0.1 eV too high for each Sn atom, as our fit to measured intermetallics also finds, with a wide scatter. That changes its energy above the hull only where elemental Sn is a competing phase."], "structure": {"cell": {"a": 4.65, "b": 18.752, "c": 4.844}, "sites": [["Ba", "4i", 0, 0.3563, 0], ["Ni", "4j", 0, 0.0659, 0.5], ["Sn", "2a", 0, 0, 0], ["Sn", "2c", 0.5, 0, 0.5], ["Sn", "4j", 0, 0.2036, 0.5]], "relaxed_in": "r²SCAN", "before_relaxation": {"source": "a calculated one from the Alexandria database", "space_group": "Cmmm", "cell": {"a": 4.698, "b": 18.914, "c": 4.859}, "sites": [["Ba", "4i", 0, 0.3565, 0], ["Ni", "4j", 0, 0.0667, 0.5], ["Sn", "2a", 0, 0, 0], ["Sn", "2c", 0.5, 0, 0.5], ["Sn", "4j", 0, 0.2035, 0.5]]}}, "values": {"formation_energy_eV_per_atom": -0.486, "energy_above_hull_meV_per_atom": 59, "cohesive_energy_eV_per_atom": 3.79, "band_gap_eV": 0.0, "states_at_fermi_level_per_eV_per_atom": 0.58, "unenhanced_sommerfeld_coefficient_mJ_per_K2_per_mol_of_atoms": 1.37, "density_g_per_cm3": 6.82, "volume_Å3_per_atom": 26.4, "magnetic_order": "none", "formation_energy_with_spin_orbit_eV_per_atom": -0.488, "band_gap_with_spin_orbit_eV": 0.0, "states_at_fermi_level_with_spin_orbit_per_eV_per_atom": 0.59, "dimensions_of_bonding": 3, "is_polar": false, "nearest_neighbours_Å": {"Ni–Ni": 2.47, "Ni–Sn": 2.58, "Ba–Sn": 3.54}, "neighbours": {"Ba": "10 Sn at 3.54 to 3.75 Å and 4 Ni at 3.66 Å", "Ni": "1 Ni at 2.47 Å, 5 Sn (1 at 2.58, 2 at 2.63 and 2 at 2.72 Å) and 4 Ba at 3.66 Å", "Sn1": "4 Ni at 2.72 Å, 4 Sn at 3.36 Å and 4 Ba at 3.56 Å", "Sn2": "4 Ni at 2.63 Å, 4 Sn at 3.36 Å and 4 Ba at 3.62 Å", "Sn3": "1 Ni at 2.58 Å, 2 Sn at 2.90 Å and 6 Ba (4 at 3.54 and 2 at 3.75 Å)"}, "lowest_mixture_of_other_formulas": [{"formula": "Ni3Sn2", "space_group": "Pnma", "share_of_atoms": 0.417, "formation_energy_eV_per_atom": -0.215, "structure_is_from": "the Materials Project"}, {"formula": "BaSn", "space_group": "Cmcm", "share_of_atoms": 0.333, "formation_energy_eV_per_atom": -0.846, "structure_is_from": "the Materials Project"}, {"formula": "BaSn2", "space_group": "P-3m1", "share_of_atoms": 0.25, "formation_energy_eV_per_atom": -0.696, "structure_is_from": "the Materials Project"}], "energy_above_that_mixture_meV_per_atom": 59}, "notes_on_the_results": {"notes": ["Another structure of this formula, one built by analogy with a form of SrNiSn₂, in space group Cmcm, lies 29 meV per atom below the crystal. That structure has a formation energy of −0.515 eV per atom and 26.2 Å³ per atom, and is listed with 8 atoms in its primitive cell. On its own mesh of k-points, that structure's gap is zero in r²SCAN.", "No lower state came from starting with parallel or opposed spins."]}, "run_times": {"relaxation_and_ground_state": ["The learned potential PET-OMat, first guess at the structure, which DFT may not use (8 atoms): 8 s on 4 vCPUs (Intel Xeon).", "r²SCAN single point, 8 runs (8 atoms): from 12 s (160 k-points, light settings) to 32 s (160 k-points, spin-polarised, light settings) on 4 vCPUs (Intel Xeon), summing to 3.1 min.", "r²SCAN single point, 4 runs (16 atoms, spin-polarised, light settings): from 20 s (80 k-points) to 33 s (120 k-points) on 16 vCPUs (Intel Xeon), summing to 99 s.", "r²SCAN relaxation (8 atoms, 216 k-points, 6 steps): 10 s on 16 vCPUs (Intel Xeon).", "r²SCAN single point with band energies (8 atoms, 216 k-points, bands at 202 k-points): 10 s on 16 vCPUs (Intel Xeon).", "r²SCAN single point with density of states (8 atoms, 100 k-points, 800-point k-mesh for the density of states): 11 s on 16 vCPUs (Intel Xeon).", "r²SCAN+SOC single point with density of states (8 atoms, 100 k-points, 800-point k-mesh for the density of states): 38 s on 16 vCPUs (Intel Xeon).", "Together these used 58 vCPU-minutes."]}}